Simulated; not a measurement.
{"formula": "C2H8N4O4S2", "space_group": "P-1", "property": "refractive index and optical absorption", "method": {"name": "r²SCAN+rVV10 by independent particles, moved to HSE06's gap, without excitons, local fields, phonons or spin–orbit coupling", "program": "dft", "known_error": "In our tests on three crystals of molecules or rare-gas atoms the refractive index was 6 to 9% too high, partly because their relaxed cells are denser than the measured ones."}, "notes": ["Local fields, which are strong in a molecule or a molecular ion, would lower the index most along its bonds, and can halve the birefringence, though they hardly changed a carbonate's.", "The onsets rest on HSE06's gap, which is too narrow in such crystals, and leave out excitons, which lower a real edge and so take back much of that error, or reverse it. In our two tests, that gap lay 0.3 and 0.4 eV above the measured edge of absorption.", "Coordinates of k are in the reciprocal axes of the conventional cell.", "The remaining notes are on the crystal's structure and ground state.", "In a crystal of molecules, the gap in r²SCAN+rVV10 was typically 35 to 45% narrower than by G₀W₀ in our tests."], "values": {"refractive_index_at_long_wavelengths": 1.72, "electronic_permittivity": 2.96, "refractive_index_at_589_nm": 1.75, "refractive_index_at_589_nm_by_polarisation": {"nearly perpendicular to the ab plane": 1.56, "at 43° from a": 1.8, "at 45° from b": 1.89}, "birefringence_at_long_wavelengths": 0.294, "birefringence_at_589_nm": 0.331, "abbe_number": 30, "onset_of_direct_absorption_at_1_per_μm_eV": 4.26, "onset_above_band_gap_eV": 0.24, "onset_of_direct_absorption_at_10_per_μm_eV": 4.62, "direct_absorption_at_589_nm_per_μm": 0, "efficiency_of_an_ideal_solar_cell_0.5_μm_thick_by_direct_absorption_percent": 0.0}, "structure": {"cell": {"a": 7.816, "b": 8.028, "c": 7.806, "alpha": 59.75, "beta": 66.17, "gamma": 88}, "sites": [["C", "2i", 0.0163, 0.0531, 0.2343], ["C", "2i", 0.2862, 0.2326, 0.2129], ["H", "2i", 0.0313, 0.7971, 0.2384], ["H", "2i", 0.0296, 0.3057, 0.2337], ["H", "2i", 0.2214, 0.8266, 0.7527], ["H", "2i", 0.2304, 0.0508, 0.7385], ["H", "2i", 0.2336, 0.9113, 0.2187], ["H", "2i", 0.2192, 0.4632, 0.2556], ["H", "2i", 0.4436, 0.4098, 0.232], ["H", "2i", 0.4652, 0.669, 0.345], ["O", "2i", 0.0314, 0.458, 0.7437], ["O", "2i", 0.3059, 0.5909, 0.7462], ["O", "2i", 0.3029, 0.3003, 0.7225], ["O", "2i", 0.3237, 0.6219, 0.4105], ["N", "2i", 0.0965, 0.9058, 0.2361], ["N", "2i", 0.1058, 0.2014, 0.2273], ["N", "2i", 0.1568, 0.9382, 0.7546], ["N", "2i", 0.3156, 0.3782, 0.2391], ["S", "2i", 0.2374, 0.4866, 0.6708], ["S", "2i", 0.4545, 0.1057, 0.1659]], "relaxed_in": "r²SCAN+rVV10", "starting_structure": "a measured one from the Crystallography Open Database"}, "ground_state": {"method": "r²SCAN+rVV10", "program": "dft", "energy_above_hull_meV_per_atom": 68, "magnetic_order": "none"}, "notes_on_the_results": {"notes": ["Every transition is moved up by 0.88 eV, which makes the least direct gap 4.22 eV, as in HSE06. The band gap in HSE06 is 4.01 eV, and without phonons nothing is absorbed between the two.", "The transition across r²SCAN+rVV10's least direct gap, at a point near k = (0.51, 0.23, 0.41), is weak: its Kane energy 2|p|²/m is 0.05 eV, as a mean over polarisations. The first transition at that point whose mean Kane energy is 1 eV or more lies 1.80 eV higher.", "Some polarisation reaches 1 per μm at 4.22 eV, and at 4.63 eV all of them do, a spread of 0.41 eV. The first polarisation lies at 14° from b and the last at 33° from c, 74° apart.", "Up to 11 eV, the mean ε₂, smoothed by 0.1 eV, has peaks of 2.4 at 5.1 eV, 2.4 at 6.2 eV and 1.9 at 8.1 eV.", "The remaining notes are on the crystal's structure and ground state.", "Its volume ends 6% smaller than in the measured structure from which it began. The calculation leaves out thermal and zero-point expansion."]}, "run_times": {"this_property": ["HSE06 single point with band energies (40 atoms, 3×3×3 k-mesh, bands at 8 k-points): 27 s on 16 vCPUs (AMD EPYC).", "r²SCAN+rVV10 single point with independent-particle optics (40 atoms, 48 k-points, 24-point k-mesh for the optics, 166 bands, k·p interpolation between the k-points): 24 s on 16 vCPUs (AMD EPYC).", "r²SCAN+rVV10 single point with independent-particle optics (40 atoms, 48 k-points, 1 k-point for the optics, 56 empty bands): 24 s on 16 vCPUs (AMD EPYC).", "Together these used 20 vCPU-minutes."]}}